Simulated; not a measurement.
{"formula": "CoPt9Zn2", "space_group": "P4/mmm", "property": "Bader charges", "method": {"name": "r²SCAN, with Bader's analysis of the density", "program": "our DFT code", "known_error": "In our tests on over 100 crystals, our DFT code's and VASP's mean charges of an element differed by 0.01 e in the median, and by about 0.3 e at most, in perchlorates, where our DFT code's match a calculation with all the electrons."}, "notes": ["A Bader charge is not an oxidation state: in a salt it's usually smaller, and in an alloy it also counts how the atoms share the space.", "Our own script averages the atoms' charges, and gives any maximum of the density on a bond between two like atoms of a non-metal or metalloid to those atoms.", "Electrons between the atoms, as in an electride, count as an atom's unless the density has a maximum there.", "The values leave out spin–orbit coupling.", "The remaining notes are on the crystal's structure and ground state.", "r²SCAN can give a metal moments that are too large, or that the real one lacks, and can choose the wrong order."], "structure": {"cell": {"a": 3.883, "c": 11.658}, "sites": [["Co", "1a", 0, 0, 0], ["Pt", "1c", 0.5, 0.5, 0], ["Pt", "2e", 0, 0.5, 0.5], ["Pt", "2h", 0.5, 0.5, 0.332], ["Pt", "4i", 0, 0.5, 0.1643], ["Zn", "2g", 0, 0, 0.3339]], "relaxed_in": "r²SCAN", "starting_structure": "a calculated one from the Alexandria database"}, "values": {"mean_charges_e": {"Co": 0.79, "Pt": -0.27, "Zn": 0.81}, "mean_basin_volumes_Å3": {"Co": 9.7, "Pt": 16.3, "Zn": 9.7}}, "ground_state": {"method": "r²SCAN", "program": "our DFT code", "energy_above_hull_meV_per_atom": 0, "magnetic_order": "antiferromagnetic"}, "run_times": {"this_property": ["Our DFT code, r²SCAN single point with Bader charges (24 atoms, 243 k-points, spin-polarised): 1.7 min on 16 vCPUs (Intel Xeon)."]}}